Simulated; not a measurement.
{"formula": "Mg7Si4O14(OH)2", "space_group": "C2", "property": "cell", "units": {"volume": "Å³ per atom", "a": "Å", "b": "Å", "c": "Å", "β": "degrees"}, "notes": ["A calculated cell leaves out zero-point and thermal expansion, unless its method names them.", "Real hydrous wadsleyite has its Mg vacancies mostly on one site, at random, with H on the O beside them. This is an ordered model of it.", "A method without structure_from relaxed the crystal itself. Its time sums all of its runs on this crystal, with any search of magnetic orders. A method with structure_from starts from that ground state, whose runs its time leaves out, and so does one with relaxed_again_from, which then relaxes the crystal by its own method. Runs on elements and free atoms, which many crystals share, are mostly left out too. Machines differ, so like runs' times can differ severalfold. K-points are counted before symmetry."], "calculated": {"the local density approximation": [{"method": "LDA", "program": "our DFT code", "values": {"volume": 9.0, "a": 10.08, "b": 11.483, "c": 5.614, "β": 126.57}, "vCPU_hours": 0.28, "longest_run": "Our DFT code, LDA single point with band energies (29 atoms, 36 k-points, bands at 21 k-points): 21 s on 4 vCPUs (Intel Xeon)"}], "GGAs": [{"method": "AM05", "program": "VASP 6.6.1", "values": {"volume": 9.42, "a": 10.255, "b": 11.649, "c": 5.69, "β": 126.53}}, {"method": "BLYP", "program": "our DFT code", "values": {"volume": 9.81, "a": 10.393, "b": 11.806, "c": 5.757, "β": 126.34}, "vCPU_hours": 0.42, "longest_run": "Our DFT code, BLYP single point (29 atoms, 36 k-points, spin-polarised): 33 s on 4 vCPUs (Intel Xeon)"}, {"method": "PBE", "program": "our DFT code", "values": {"volume": 9.63, "a": 10.332, "b": 11.735, "c": 5.727, "β": 126.46}, "vCPU_hours": 0.36, "longest_run": "Our DFT code, PBE single point (29 atoms, 36 k-points, spin-polarised): 31 s on 4 vCPUs (Intel Xeon)"}, {"method": "PBEsol", "program": "our DFT code", "values": {"volume": 9.34, "a": 10.222, "b": 11.621, "c": 5.677, "β": 126.56}, "vCPU_hours": 0.34, "longest_run": "Our DFT code, PBEsol single point (29 atoms, 36 k-points, spin-polarised): 34 s on 4 vCPUs (Intel Xeon)"}, {"method": "revPBE", "program": "our DFT code", "values": {"volume": 9.88, "a": 10.436, "b": 11.827, "c": 5.767, "β": 126.4}, "vCPU_hours": 0.33, "longest_run": "Our DFT code, revPBE single point with band energies (29 atoms, 36 k-points, bands at 23 k-points): 27 s on 4 vCPUs (Intel Xeon)"}, {"method": "RPBE", "program": "our DFT code", "values": {"volume": 9.96, "a": 10.466, "b": 11.855, "c": 5.779, "β": 126.37}, "vCPU_hours": 0.31, "longest_run": "Our DFT code, RPBE single point with band energies (29 atoms, 36 k-points, bands at 23 k-points): 26 s on 4 vCPUs (Intel Xeon)"}, {"method": "PBEsol, at 300 K with vibrations, on the crystal relaxed again in that", "program": "Our DFT code; the learned potential PET-OMAD; the learned potential PET-MAD; the learned potential PET-OMat", "relaxed_again_from": "r²SCAN", "calculation": "quasi-harmonic phonons", "notes": ["Learned potentials only chose its wavevectors and screened its stability."], "values": {"volume": 9.48}, "details": {"volume": "and 9.34 without them"}, "vCPU_hours": 9.8, "longest_run": "Our DFT code, PBEsol single point (29 atoms, 90 k-points): 49 s on 4 vCPUs (Intel Xeon)"}], "GGAs with dispersion forces": [{"method": "BEEF-vdW", "program": "VASP 6.6.1", "values": {"volume": 9.7, "a": 10.358, "b": 11.763, "c": 5.74, "β": 126.4}}, {"method": "optB86b-vdW", "program": "VASP 6.6.1", "values": {"volume": 9.43, "a": 10.247, "b": 11.658, "c": 5.696, "β": 126.47}}, {"method": "optB88-vdW", "program": "VASP 6.6.1", "values": {"volume": 9.47, "a": 10.255, "b": 11.673, "c": 5.701, "β": 126.44}}, {"method": "PBE+D3", "program": "our DFT code", "values": {"volume": 9.37, "a": 10.229, "b": 11.634, "c": 5.682, "β": 126.51}, "vCPU_hours": 0.32, "longest_run": "Our DFT code, PBE+D3 single point with band energies (29 atoms, 36 k-points, bands at 65 k-points): 26 s on 16 vCPUs (Intel Xeon)"}, {"method": "rev-vdW-DF2", "program": "VASP 6.6.1", "values": {"volume": 9.45, "a": 10.254, "b": 11.666, "c": 5.699, "β": 126.47}}, {"method": "revPBE+D3", "program": "our DFT code", "values": {"volume": 9.34, "a": 10.221, "b": 11.622, "c": 5.678, "β": 126.55}, "vCPU_hours": 0.35, "longest_run": "Our DFT code, revPBE+D3 single point (29 atoms, 36 k-points, spin-polarised): 32 s on 4 vCPUs (Intel Xeon)"}, {"method": "rVV10", "program": "VASP 6.6.1", "values": {"volume": 9.59, "a": 10.304, "b": 11.729, "c": 5.724, "β": 126.45}}, {"method": "vdW-DF-cx", "program": "VASP 6.6.1", "values": {"volume": 9.43, "a": 10.251, "b": 11.655, "c": 5.694, "β": 126.52}}, {"method": "vdW-DF2", "program": "VASP 6.6.1", "values": {"volume": 9.85, "a": 10.393, "b": 11.831, "c": 5.771, "β": 126.35}}, {"method": "vdW-DF3-opt2", "program": "VASP 6.6.1", "values": {"volume": 9.4, "a": 10.232, "b": 11.645, "c": 5.69, "β": 126.48}}], "meta-GGAs": [{"method": "LAK", "program": "VASP 6.6.1", "values": {"volume": 9.32, "a": 10.196, "b": 11.607, "c": 5.669, "β": 126.31}}, {"method": "MS2", "program": "VASP 6.6.1", "values": {"volume": 9.26, "a": 10.187, "b": 11.579, "c": 5.657, "β": 126.41}}, {"method": "revTPSS", "program": "VASP 6.6.1", "values": {"volume": 9.41, "a": 10.244, "b": 11.645, "c": 5.691, "β": 126.48}}, {"method": "r²SCAN", "program": "our DFT code", "values": {"volume": 9.3, "a": 10.192, "b": 11.598, "c": 5.668, "β": 126.4}, "vCPU_hours": 0.51, "longest_run": "Our DFT code, r²SCAN single point (29 atoms, 168 k-points): 24 s on 16 vCPUs (Intel Xeon)"}, {"method": "r²SCAN", "program": "VASP 6.6.1", "values": {"volume": 9.26, "a": 10.173, "b": 11.58, "c": 5.66, "β": 126.38}}, {"method": "r²SCAN+D3", "program": "our DFT code", "values": {"volume": 9.19, "a": 10.145, "b": 11.552, "c": 5.648, "β": 126.41}, "vCPU_hours": 0.53, "longest_run": "Our DFT code, r²SCAN+D3 single point (29 atoms, 168 k-points): 37 s on 16 vCPUs (Intel Xeon)"}, {"method": "r²SCAN+D4", "program": "our DFT code", "values": {"volume": 9.22, "a": 10.162, "b": 11.568, "c": 5.654, "β": 126.41}, "vCPU_hours": 0.48, "longest_run": "Our DFT code, r²SCAN+D4 single point (29 atoms, 168 k-points): 25 s on 16 vCPUs (AMD EPYC)"}, {"method": "r²SCAN+rVV10", "program": "our DFT code", "values": {"volume": 9.23, "a": 10.162, "b": 11.569, "c": 5.656, "β": 126.41}, "vCPU_hours": 0.56, "longest_run": "Our DFT code, r²SCAN+rVV10 single point (29 atoms, 168 k-points): 33 s on 16 vCPUs (Intel Xeon)"}, {"method": "SCAN", "program": "VASP 6.6.1", "values": {"volume": 9.19, "a": 10.149, "b": 11.556, "c": 5.648, "β": 126.38}}, {"method": "r²SCAN, at 300 K with vibrations", "program": "Our DFT code; the learned potential PET-OMAD; the learned potential PET-MAD; the learned potential PET-OMat", "structure_from": "r²SCAN", "calculation": "quasi-harmonic phonons", "notes": ["Learned potentials only chose its wavevectors and screened its stability."], "values": {"volume": 9.43}, "details": {"volume": "and 9.30 without them"}, "vCPU_hours": 12, "longest_run": "Our DFT code, r²SCAN single point (58 atoms, 16 k-points): 39 s on 16 vCPUs (Intel Xeon)"}], "hybrid functionals": [{"method": "B3LYP", "program": "our DFT code", "values": {"volume": 9.48, "a": 10.265, "b": 11.673, "c": 5.697, "β": 126.32}, "vCPU_hours": 0.94, "longest_run": "Our DFT code, B3LYP relaxation (29 atoms, 12 k-points, 5 steps): 44 s on 16 vCPUs (AMD EPYC)"}, {"method": "HSE06", "program": "our DFT code", "values": {"volume": 9.32, "a": 10.208, "b": 11.603, "c": 5.668, "β": 126.4}, "vCPU_hours": 0.82, "longest_run": "Our DFT code, HSE06 relaxation (29 atoms, 12 k-points, 4 steps): 40 s on 16 vCPUs (AMD EPYC)"}, {"method": "HSE06+D3", "program": "our DFT code", "values": {"volume": 9.05, "a": 10.101, "b": 11.498, "c": 5.621, "β": 126.45}, "vCPU_hours": 1.0, "longest_run": "Our DFT code, HSE06+D3 relaxation (29 atoms, 12 k-points, 6 steps): 54 s on 16 vCPUs (AMD EPYC)"}, {"method": "HSEsol", "program": "our DFT code", "values": {"volume": 9.12, "a": 10.131, "b": 11.525, "c": 5.632, "β": 126.48}, "vCPU_hours": 1.5, "longest_run": "Our DFT code, HSEsol relaxation (29 atoms, 12 k-points, 5 steps): 3.1 min on 16 vCPUs (Intel Xeon)"}, {"method": "PBE0", "program": "our DFT code", "values": {"volume": 9.31, "a": 10.205, "b": 11.601, "c": 5.667, "β": 126.41}, "vCPU_hours": 0.92, "longest_run": "Our DFT code, PBE0 relaxation (29 atoms, 12 k-points, 4 steps): 50 s on 16 vCPUs (AMD EPYC)"}, {"method": "r²SCAN0", "program": "our DFT code", "values": {"volume": 9.13, "a": 10.123, "b": 11.526, "c": 5.635, "β": 126.35}, "vCPU_hours": 1.3, "longest_run": "Our DFT code, r²SCAN0 single point with band energies (29 atoms, 24 k-points, bands at 1 k-point): 88 s on 16 vCPUs (Intel Xeon)"}, {"method": "r²SCANh", "program": "our DFT code", "values": {"volume": 9.23, "a": 10.163, "b": 11.568, "c": 5.654, "β": 126.38}, "vCPU_hours": 1.0, "longest_run": "Our DFT code, r²SCANh relaxation (29 atoms, 12 k-points, 5 steps): 54 s on 16 vCPUs (AMD EPYC)"}], "quantum Monte Carlo and coupled clusters": [{"method": "AFQMC", "program": "Our DFT code; VASP 6.6.1", "structure_from": "r²SCAN", "calculation": "AFQMC on the volume", "qualified_as": {"volume": "in a supercell of 29 atoms, carried to the infinite crystal by the RPA"}, "uncertainty_of_the_calculation": {"volume": 0.1}, "notes": ["Our DFT code calculated the energy by auxiliary-field quantum Monte Carlo (AFQMC) at 8.41, 9.30 and 10.28 Å³ per atom, in a supercell of 29 atoms at one k-point, with a basis made from PBEsol's orbitals. VASP carried it to the infinite crystal by the random-phase approximation (RPA) on Hartree–Fock orbitals. The cell's shape changes as it does under a slight pressure in r²SCAN. At each volume, r²SCAN relaxed the atoms."], "values": {"volume": 9.32}}]}, "without_a_value": [{"methods": ["OFR2 in VASP"], "why": "Our set-up doesn't run it."}], "notes_on_the_results": {"notes": ["The starting structure is a guess, made by putting two H in place of one Mg in eight in wadsleyite from the Crystallography Open Database, with 29 atoms in the primitive cell."]}}